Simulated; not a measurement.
{"formula": "SrAg2NiF6", "space_group": "P2_1/c", "property": "orbital make-up of the electronic states", "method": {"name": "r²SCAN+U (U = 2.4 eV on Ni), with Löwdin's projections of the states", "program": "our DFT code", "known_error": "In our tests on eleven compounds of Cr to Ni, VASP's U, which acts on other orbitals than our DFT code's, gave the d states 1 to 9 points more of the valence edge, in one made the lowest empty state another band's, and moved the d states' centre up by up to 0.4 eV and the anion's p down by up to 0.6 in the five where those were compared, while another choice of orbitals often changes a share by 10 to 60% of itself."}, "notes": ["Our DFT code projects the states on free atoms' orbitals, made orthogonal by Löwdin's method, and our own script averages over energy, so counts and shares are approximate.", "A shell's centre is the mean energy of the middle 80% of its filled states, over all its element's atoms, and its marks are the means around their 10% and 90% points. Its count includes its share of the bonds, so a formally empty shell has one too.", "What a shell has below the lowest energy that is counted, as in the 2s bands of N, O and F, is left out, so its count can be short.", "Energies are from the valence-band top, and states are counted down to −12 eV. A shell may have gaps between its marks, so its centre is a mean and needn't be a level. Weight in a distant band can pull a mark far out, and the centre too.", "The U lowers the filled states of the shell that it acts on and raises the empty ones, so these figures depend on its size.", "The shares of the highest filled and the lowest empty state are means over any states that are degenerate with them. Those within 0.3 eV can differ, since a flatter band nearby can outweigh that state.", "The empty d shell of Sr is projected on for the shares, and not for the counts.", "The d shell of Sr is wide enough to take in part of the neighbours' states, so its weight in the filled states can be too high.", "The remaining notes are on the crystal's structure and ground state.", "In our tests on five chlorides and bromides, the gap in r²SCAN with a U was up to 1.5 eV too narrow. We have tested no fluoride, whose gap may be several eV too narrow.", "r²SCAN+U can choose the wrong magnetic order, or give one to a crystal that really has none."], "caution": "Some of these results are doubtful; see the notes after them.", "values": {"filled_shells": {"Ag 4d": {"electrons_per_atom": 10.0, "centre_eV": -0.77, "lower_mark_eV": -2.6, "upper_mark_eV": -0.2}, "Ni 3d": {"electrons_per_atom": 8.1, "centre_eV": -2.16, "lower_mark_eV": -5.1, "upper_mark_eV": -0.8}, "F 2p": {"electrons_per_atom": 5.7, "centre_eV": -3.53, "lower_mark_eV": -4.8, "upper_mark_eV": -1.5}}, "shares_within_0.3_eV_of_the_valence_band_top_percent": {"Ag 4d": 74, "F 2p": 22, "Ni 3d": 3, "the rest": 1}, "shares_within_0.3_eV_of_the_conduction_band_bottom_percent": {"F 2p": 3, "Ag 4d": 1, "the rest": 96}, "shares_of_the_highest_filled_state_percent": {"Ag 4d": 71, "F 2p": 26, "Ni 3d": 2}, "shares_of_the_lowest_empty_state_percent": {"F 2p": 2, "Ag 4d": 1, "the rest": 98}, "other_spins_edge_below_the_valence_band_top_eV": 0.01, "other_spins_edge_above_the_conduction_band_bottom_eV": 0.03, "top_and_bottom_have_opposite_spins": false}, "structure": {"cell": {"a": 5.79, "b": 5.989, "c": 10.022, "beta": 123.95}, "sites": [["Ag", "4e", 0.2725, 0.059, 0.7518], ["Sr", "2a", 0, 0, 0], ["Ni", "2d", 0.5, 0, 0.5], ["F", "4e", 0.1535, 0.0567, 0.277], ["F", "4e", 0.2845, 0.6786, 0.0626], ["F", "4e", 0.4025, 0.2217, 0.072]], "relaxed_in": "r²SCAN+U (U = 2.4 eV on Ni)", "starting_structure": "a calculated one from the Alexandria database"}, "ground_state": {"method": "r²SCAN+U", "program": "our DFT code", "energy_above_hull_meV_per_atom": 62, "magnetic_order": "ferromagnetic", "kind_of_order_is_decided_in_this_method": false}, "notes_on_the_results": {"notes": ["The rest of the states lies in shells that aren't named, such as most elements' outer s, or in no orbital, as between the atoms. At the conduction-band bottom it is so large that the named shells are a poor description. Most metals' empty p shells aren't projected on, so their neighbours' counts and shares take in part of that weight.", "The remaining notes are on the crystal's structure and ground state.", "The magnetic order is undecided, since the lowest states are too close to rank with confidence."]}, "run_times": {"this_property": ["Our DFT code, r²SCAN+U single point with density of states, 2 runs (20 atoms, 75 k-points, 700-point k-mesh for the density of states, spin-polarised): 1.8 min each on 16 vCPUs (AMD EPYC).", "Of these, the runs added for the analysis of the shells (methods run: r²SCAN+U) used 29 vCPU-minutes.", "Of these, the runs added for the analysis of the band edges (methods run: r²SCAN+U) used 29 vCPU-minutes.", "A calculation may also rest on runs that weren't added for it."]}}